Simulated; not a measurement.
{"formula": "Sr2Pd6ZnAs", "space_group": "C2/m", "property": "plasma frequency and Fermi velocity", "method": {"name": "r²SCAN", "program": "The DFT code and BoltzTraP2 26.3.1", "known_error": "In our tests on 28 metals, its plasma frequencies missed the measured ones by 13% in the median and were mostly too high, most of all in the magnets Fe and FeSn, at 1.7 and 2.6 times the measured."}, "notes": ["BoltzTraP2 interpolated the bands from 746 irreducible k-points. The sums over the Fermi surface are at 300 K, without spin–orbit coupling. The plasma frequency is Drude's, unscreened. All electrons are taken to have one mean free path λ, which isn't calculated. Correlations that make electrons heavier are left out."], "values": {"plasma_frequency_eV": 2.62, "rms_fermi_velocity_1e5_m_per_s": 4.14, "resistivity_times_mean_free_path_1e-16_ohm_m2": 32.9, "lowest_plasma_frequency_eV": 1.72, "highest_plasma_frequency_eV": 2.98, "resistivity_times_mean_free_path_along_best_axis_1e-16_ohm_m2": 25.4, "resistivity_times_mean_free_path_along_worst_axis_1e-16_ohm_m2": 58.3}, "structure": {"cell": {"a": 11.948, "b": 5.623, "c": 8.204, "beta": 131.03}, "sites": [["Sr", "4i", 0.2601, 0, 0.7969], ["Pd", "4i", 0.2474, 0, 0.38], ["Pd", "8j", 0.0144, 0.2417, 0.2767], ["Zn", "2a", 0, 0, 0], ["As", "2d", 0, 0.5, 0.5]], "relaxed_in": "r²SCAN", "starting_structure": "a calculated one from the Alexandria database"}, "ground_state": {"method": "r²SCAN", "program": "dft", "energy_above_hull_meV_per_atom": 101, "magnetic_order": "none"}, "notes_on_the_results": {"notes": ["The plasma frequency is 2.98 eV along b, 2.96 at 10° from c and 1.72 at 10° from the normal to the bc plane, with a root mean square of 2.62. On their own k-mesh, these sums have 0.32 states per eV and atom at the Fermi level.", "The resistivity times λ is 25.4 × 10⁻¹⁶ Ω m² at 12° from c, 28.8 along b and 58.3 at 12° from the normal to the bc plane, with a harmonic mean of 32.9."]}, "run_times": {"this_property": ["r²SCAN single point with band energies, 5 runs (10 atoms, 245 k-points): from 11 s (bands at 106 k-points) to 30 s (bands at 320 k-points) on 16 vCPUs (Intel Xeon), summing to 1.9 min.", "BoltzTraP2, band interpolation and Boltzmann transport, 3 runs (10 atoms, 4 bands): from 2 s (106 irreducible k-points) to 3 s (746 irreducible k-points) on 4 vCPUs (AMD EPYC), summing to 7 s.", "Together these used 31 vCPU-minutes."]}}